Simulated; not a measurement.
{"formula": "Mn2Pd4InSn", "space_group": "R-3m", "property": "magnetic moments under pressure", "method": {"name": "r²SCAN, from cells of slightly less and more volume with the shape and atoms relaxed, at 0 K", "program": "dft", "known_error": "In our tests of r²SCAN on three strongly magnetic metals, the net moment's fall with pressure was within 12% of the measured one in two of them, but three times too small in YFe₂, and in 29 crystals whose d ln m/d ln V was 1 or more, another meta-GGA found no magnetic order in half, and typically differed by a factor of two in the rest."}, "notes": ["The values leave out spin–orbit coupling.", "The remaining notes are on the crystal's structure and ground state.", "r²SCAN can give a metal moments that are too large, or that the real one lacks, and can choose the wrong order."], "structure": {"cell": {"a": 4.514, "c": 22.113}, "sites": [["Mn", "6c", 0, 0, 0.251], ["Pd", "6c", 0, 0, 0.1258], ["Pd", "6c", 0, 0, 0.3756], ["In", "3a", 0, 0, 0], ["Sn", "3b", 0, 0, 0.5]], "relaxed_in": "r²SCAN", "starting_structure": "a calculated one from the Materials Project"}, "values": {"log_moment_slope_with_log_volume": 0.24, "hydrostatic_bulk_modulus_GPa": 139}, "ground_state": {"method": "r²SCAN", "program": "dft", "energy_above_hull_meV_per_atom": 0, "magnetic_order": "ferromagnetic"}, "notes_on_the_results": {"notes": ["With 2% less and more volume (steps of 0.02 in ln V), and the shape and atoms relaxed, in the same magnetic order, the pressure changes by +2.92 and −2.64 GPa, which is a bulk modulus of 139 GPa. Each 1% of volume changes a by 0.33% and c by 0.33%.", "The integral of the spin density's size, which is 1.19 μB per atom, changes by −0.49% when squeezed and by +0.47% when stretched, so d ln m/d ln V is 0.24. The net moment changes by −0.039 and +0.037 μB per formula unit."]}, "run_times": {"this_property": ["r²SCAN relaxation in a fixed cell, 7 runs (8 atoms, 864 k-points, spin-polarised): from 14 s (1 step) to 28 s (4 steps) on 16 vCPUs (AMD EPYC), summing to 2.3 min."]}}